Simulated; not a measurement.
{"formula": "ErBi2O4Cl", "space_group": "P4/mmm", "property": "point defect", "of": {"defect": "Er on Bi's site"}, "method": {"name": "HSE06 supercell at one k-point, with the atoms held where r²SCAN left them after a search in PBEsol, and corrected for its size, with the 4f electrons of Er held in the core, as many as Er³⁺ has", "program": "VASP 6.6.1, with our DFT code for the band gap and the permittivities, and pydefect 0.10.1 for the correction", "known_error": "This sort of defect wasn't checked systematically, but donors' levels deeper than 0.1 eV were 0.3 eV from measured ones on average, and anion vacancies' 0.5 eV; any level at which the 4f shell of Er gains or loses an electron is missing, and so is any charge that needs one."}, "notes": ["Charges from +4 to −2 were calculated, in a supercell of 64 atoms whose images lie 10.9 Å apart. There, at one mean-value k-point, away from Γ, VASP relaxed 18 defect structures with PBEsol, and then, with r²SCAN, the best at each charge that the defect held. A relaxation stops, often at its first step in the second functional, once it is predicted to gain under 4 meV more in the first or 8 meV in the second, and that gain is counted. One that runs out of steps may have up to 50 meV left. The size correction (after Kumagai and Oba) uses a static permittivity of 17 to 27 by axis.", "An electron that might trap itself beside it wasn't sought. This Er has no valence electron left to give once the defect's charge is 0, so at +2 the further holes are on the host's atoms. Only the nearest neighbours are listed, so longer bonds may be left out.", "In such a compound of Bi, HSE06's gap may be too wide as well as too narrow, and the levels' depths err with it.", "The remaining notes are on the crystal's structure and ground state.", "Er is calculated as trivalent, with its 4f electrons held in the core, so their moment and levels are left out. Its PAW file is pslibrary's, regenerated with an added f projector that was set by agreement with VASP.", "The gap in r²SCAN is typically 20 to 30% too narrow, by our tests.", "With spin–orbit coupling a gap in r²SCAN is usually too narrow, so it needn't be nearer the real one than the gap without.", "The ground state's values with spin–orbit coupling are our DFT code's without it, plus the changes that VASP finds in r²SCAN, since our DFT code can't add it with our PAW files that hold 4f electrons in the core."], "caution": "Some of these results are doubtful; see the notes after them.", "structure": {"cell": {"a": 3.84, "c": 8.956}, "sites": [["Er", "1a", 0, 0, 0], ["Bi", "2h", 0.5, 0.5, 0.2761], ["O", "4i", 0, 0.5, 0.1513], ["Cl", "1b", 0, 0, 0.5]], "relaxed_in": "r²SCAN", "starting_structure": "a measured one from the Crystallography Open Database"}, "values": {"host_band_gap_eV": 2.45, "stable_charges": null, "transition_levels": [{"charges": "+3/+2", "above_valence_band_eV": null, "below_conduction_band_eV": null}, {"charges": "+2/0", "above_valence_band_eV": null, "below_conduction_band_eV": null}]}, "ground_state": {"method": "r²SCAN", "program": "our DFT code", "energy_above_hull_meV_per_atom": 0, "magnetic_order_without_4f_moments": "none"}, "notes_on_the_results": {"notes": ["VASP then ran HSE06 on four of the defect's structures and on the perfect cell, with the atoms held. Those are the states that were stable in r²SCAN or might become so, and the hybrid hasn't tested any other charge. The valence-band top is the perfect cell's highest level, moved by r²SCAN's step from its k-point to the true top, and the gap of 2.4 eV is HSE06's by our DFT code. These values leave out spin–orbit coupling, which narrows the ground state's gap by 0.16 eV. The 4f electrons of Er are held in the core, so any band edge, level or trapping that they would bring is left out.", "The study in r²SCAN has these doubts. At a charge of +1 no opposite charge draws the hole, and the perfect crystal may trap one about as deeply, as it did in about half of our other such cases. So that charge's energy and levels aren't settled. Whether a charge more positive than 0 is stable isn't known, since that turns on an energy that this method can't give. The hybrid ran only on its structures, so a level beside a charge of +1 isn't settled here either.", "As the Fermi level rises through the gap, the defect's charge seems to go from +3 to +2, then 0. (+3/+2) isn't settled, and came out 0.15 eV above the valence-band top and 2.30 eV below the conduction-band bottom. (+2/0) isn't settled, and came out 0.26 eV above the valence-band top and 2.19 eV below the conduction-band bottom. It takes more than one electron at once (negative U), and there the charge +1 lies 0.54 eV higher. No negative state was found to be stable in the gap.", "Counting from the valence-band top, the study from r²SCAN's energies, in the same gap, has (+3/+1) at 0.13 eV; (+1/0) at 0.21 eV. That study's energy at a charge of +1 isn't plain r²SCAN's, whose self-interaction tends to spread a carrier. The trapped hole's energy is taken from its orbital, as calculated in the same structure without that carrier. Not all of that study's levels are settled.", "At a charge of 0, it has 4 O at 2.19 Å, where Bi had 4 O at 2.22 Å. At a charge of +2, it has 4 O at 2.16 to 2.19 Å and 3 Cl at 2.83 to 2.95 Å, where Bi had 4 O at 2.22 Å, and lies 0.4 Å off the site, and two O have formed a bond of 1.53 Å. At a charge of +3, with one unpaired electron and 83% of the atoms' spin on two O, it has 4 O at 2.15 to 2.26 Å and 3 Cl at 2.74 to 2.91 Å, where Bi had 4 O at 2.22 Å, and lies 0.6 Å off the site, and 2 O atoms have moved 0.6 to 0.8 Å towards the defect's site, and two O have formed a bond of 1.39 Å.", "At a charge of +3, HSE06 leaves a force of 2.0 eV/Å, net of any in the perfect cell, on an atom, so that state might gain up to some tenths of an eV by relaxing.", "That near the valence-band top, and at so high a charge, (+3/+2) and (+2/0) may not lie in the gap at all, given the error of the correction for the cell's size.", "The remaining notes are on the crystal's structure and ground state.", "The ground state's band edges weren't searched for again with spin–orbit coupling, so its gap with that may be too wide."]}, "run_times": {"this_property": ["Our DFT code, r²SCAN single point, 2 runs (8 atoms): 7 s (72 k-points) and 8 s (294 k-points) on 4 vCPUs (AMD EPYC).", "Our DFT code, HSE06 single point with band energies (8 atoms, 72 k-points, bands at 2 k-points): 31 s on 16 vCPUs (AMD EPYC).", "Our DFT code, r²SCAN single point with band energies (8 atoms, 128 k-points, bands at 4 k-points): 10 s on 4 vCPUs (AMD EPYC).", "Our DFT code, r²SCAN DFPT Γ-point phonons, permittivity and Born charges with their ground state (8 atoms, 100 k-points, 400-point k-mesh for the field's response in a reduced basis, 1,176-point k-mesh for the sum of the electric susceptibility): 99 s on 16 vCPUs (AMD EPYC).", "pydefect, finite-size charge corrections, 25 runs: 2 to 5 s each on 4 vCPUs (AMD EPYC), summing to 68 s.", "Its runs, timed or not, include those on the perfect crystal, and the semilocal search for the defect's structures."]}}